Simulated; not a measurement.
{"formula": "ErTmF6", "space_group": "Fm-3m", "property": "band gap", "method": {"name": "HSE06, without phonons or spin–orbit coupling", "program": "our DFT code"}, "notes": ["Real 4f levels can lie within the gap, and absorb light below it.", "The remaining notes are on the crystal's structure and ground state.", "Er and Tm are calculated as trivalent, with their 4f electrons held in the core, so those moments and levels are left out. Their PAW files are pslibrary's, regenerated with an added f projector that was set by agreement with VASP.", "Tm's empty 4f level may really lie below the conduction band, and narrow the gap."], "structure": {"cell": {"a": 8.551}, "sites": [["Er", "4a", 0, 0, 0], ["Tm", "4b", 0.5, 0.5, 0.5], ["F", "24e", 0.251, 0, 0]], "relaxed_in": "r²SCAN", "starting_structure": "a calculated one from the Alexandria database"}, "values": {"band_gap_eV": 9.28, "gap_type": "direct", "valence_top_at": "Γ", "conduction_bottom_at": "Γ", "least_direct_gap_eV": 9.28}, "ground_state": {"method": "r²SCAN", "program": "our DFT code", "energy_above_hull_meV_per_atom": 99, "band_gap_eV": 7.98, "magnetic_order_without_4f_moments": "none"}, "notes_on_the_results": {"on_the_method": {"known_error": "In our tests on 19 halides to which it gave over 6 eV, HSE06 was 2 eV narrower than the measured gap on average."}}, "run_times": {"this_property": ["Our DFT code, HSE06 single point with band energies (8 atoms, 3×3×3 k-mesh, bands at 3 k-points): 22 s on 16 vCPUs (Intel Xeon)."]}}